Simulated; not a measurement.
{"formula": "Pa2I8Cl", "space_group": "C2/m", "property": "electric field gradients and quadrupole couplings", "method": {"name": "r²SCAN+rVV10", "program": "dft", "known_error": "In our tests on 74 crystals, none a known magnet or with a U, 83 quadrupole couplings lay typically 10% from the measured ones, but small ones can be far off, and in four salts with nearly degenerate d orbitals Fe's Mössbauer splittings were mostly 1.6 to 3 times too large."}, "notes": ["The gradients are for atoms at rest. Vzz is the tensor's principal value of largest size. A coupling is the size of eQVzz/h, for the isotope's tabulated quadrupole moment Q (Stone, IAEA, INDC(NDS)-0833, 2021). A site's number counts its element's sites in the structure's order.", "Spin–orbit coupling is left out, which can move the gradients at and beside Pa and I. In our tests it moved some heavy elements' by next to nothing, and Bi's in Bi₂Se₃ by over half.", "The gradients are those of the magnetic state, whose order, uneven filling of the orbitals or slight distortion can give a site a gradient or an asymmetry that the structure's symmetry forbids. Where it makes a site's atoms differ, the largest is given. An NQR line leaves out the hyperfine field of that order, which would split it.", "The remaining notes are on the crystal's structure and ground state.", "Few compounds of Pa have been made, so a missing competing phase is likelier than usual.", "A partly filled 5f shell has several states in r²SCAN, and a calculation can end in one that is up to 0.1 eV per atom above the lowest, with another gap and another ranking of the magnetic orders.", "r²SCAN puts the filled 5f levels of protactinium too high and the empty ones too low, so the real gap may be much wider than r²SCAN's, as it was by 1.5 to 2 eV in our tests of three dioxides.", "r²SCAN+rVV10 can choose the wrong magnetic order, or give one to a crystal that really has none."], "caution": "Some of these results are doubtful; see the notes after them.", "structure": {"cell": {"a": 9.587, "b": 13.037, "c": 8.725, "beta": 93.4}, "sites": [["Pa", "4i", 0.1154, 0, 0.2887], ["I", "4i", 0.196, 0, 0.63], ["I", "4i", 0.401, 0, 0.2021], ["I", "8j", 0.1028, 0.2224, 0.2815], ["Cl", "2a", 0, 0, 0]], "relaxed_in": "r²SCAN+rVV10", "starting_structure": "a calculated one from the Open Quantum Materials Database"}, "values": {"sites": {"Pa": {"Vzz_1e21_V_per_m2": null}, "I1": {"Vzz_1e21_V_per_m2": -18.3, "asymmetry": 0.28, "isotope": "127I", "quadrupole_coupling_size_MHz": 304, "highest_NQR_line_MHz": 89.8}, "I2": {"Vzz_1e21_V_per_m2": -9.01, "asymmetry": 0.68, "isotope": "127I", "quadrupole_coupling_size_MHz": 150, "highest_NQR_line_MHz": 41.8}, "I3": {"Vzz_1e21_V_per_m2": 9.46, "asymmetry": 0.38, "isotope": "127I", "quadrupole_coupling_size_MHz": 157, "highest_NQR_line_MHz": 45.9}, "Cl": {"Vzz_1e21_V_per_m2": 8.14, "asymmetry": 0.24, "Vzz_axis": "towards a neighbouring Pa", "isotope": "35Cl", "quadrupole_coupling_size_MHz": 16.1, "highest_NQR_line_MHz": 8.12}}}, "ground_state": {"method": "r²SCAN+rVV10", "program": "dft", "energy_above_hull_meV_per_atom": 72, "magnetic_order": "ferromagnetic", "kind_of_order_is_decided_in_this_method": false}, "notes_on_the_results": {"notes": ["In 10²¹ V/m², Vzz comes out as +10.0 (asymmetry 0.84) at Pa. That isn't given as a value, since the f shell may be partly filled, and this calculation can't be relied on for which of its orbitals are filled.", "By Löwdin's projections, Cl's p orbital along the axis of Vzz holds 1.65 electrons, and the two across it 1.81 each on average. These counts move charge from anions to cations, so they compare only between sites with like neighbours, and to about 0.03 electron. In our tests an imbalance of under 0.2 electron followed the gradient poorly.", "Where the asymmetry is near 1, Vzz's sign and axis say little.", "The remaining notes are on the crystal's structure and ground state.", "The ground state's moments on protactinium are the spins alone, without the orbital moments that spin–orbit coupling brings. The real moments on protactinium, and their order, may be quite different, or they may vanish.", "The magnetic order is undecided, since the lowest states are too close to rank with confidence."]}, "run_times": {"this_property": ["r²SCAN+rVV10 single point with electric field gradients (11 atoms, 72 k-points, spin-polarised): 53 s on 16 vCPUs (Intel Xeon).", "r²SCAN+rVV10 single point (11 atoms, 72 k-points, spin-polarised): 32 s on 16 vCPUs (AMD EPYC).", "Together these used 23 vCPU-minutes."]}}